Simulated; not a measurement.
{"property": "capture of carriers at a defect's level", "host": "wurtzite GaN", "formula": "GaN", "space_group": "P6_3mc", "defect": "Al on a site of Ga next to an interstitial Ga", "symbol": "Al_Ga–Ga_i", "level": "(+3/+2)", "method": "Every value is calculated by DFT, and not measured, in our plane-wave PAW DFT code. Each is under its method's name: the screened hybrid HSE06; DD-r²SCAN, which is r²SCAN with a share of 1/ε∞ = 0.184 of unscreened exact exchange; the middle-range hybrid HISS; or plain r²SCAN, whose gap is too narrow. The cell has 156 sites, on r²SCAN's lattice, with one mean-value k-point and smooth cutoffs centred on 480 eV (HSE06 and HISS) and 510 eV (DD-r²SCAN and r²SCAN). Each charge's start came from a search of many sites, shapes and spins in r²SCAN and HSE06, on an earlier build. HSE06 relaxed those starts. To find two states that a downhill path joins, one charge's structure is then given the other charge and relaxed. Each method relaxed both states at those spins, and followed each along the line through the minima, with closed shells kept unpolarised. Lower electronic states were searched for at both minima's structures, and not at the other points. The points take a looser SCF tolerance than the default, which moved a test's energy by under 0.2 meV. Where the carrier leaves its orbital on the defect, the difference of the two curves is extended as a straight line. Levels have Kumagai and Oba's correction (Phys. Rev. B 89, 195205), and count from that method's own band edges. The ions beyond the cell are added, as a second vibration that a point charge displaces, to the relaxation energies, Huang–Rhys factors, light, barriers and cross-sections. Cross-sections follow Alkauskas, Yan and Van de Walle (Phys. Rev. B 90, 075202), on each method's anharmonic curves. All take HSE06's electron–phonon coupling with the bands within 26 meV of the edge, uncorrected for the cell's charge, and a point charge's Sommerfeld factor at HSE06's harmonic mean mass. That analysis is by our own code. There is no spin–orbit coupling, dispersion term, vibrational entropy or narrowing of the gap by vibrations.", "lab_check": {"result": "This kind missed most of the marks that were set before it was compared with measurements. Only its levels passed. The figures are HSE06's, mostly for Si, Ge and GaN, and no gate oxide or silicon nitride was checked.", "levels": "Passed in HSE06 and DD-r²SCAN, and missed in the other two. 55 of 57 were found, and missed by 0.13 eV on average (10% of the gap), and by up to 0.67. DD-r²SCAN's missed by 0.13, HISS's by 0.18 and r²SCAN's by 0.28. Differences within a host missed by 0.14 eV, which is 90% of their mean size, though those over 0.2 eV had the right sign in 93% of pairs. The only three in oxides (Ga₂O₃ and ZnO) were all about 0.4 eV too shallow (34 to 71% of their depth). HSE06's gaps of GaN and AlN are 8% too narrow, and the other hybrids' 5 to 16% too wide. Oxides' gaps may be further off.", "relaxation_energies": "Missed. 20 were too large by 0.17 eV on average (53% of the measured mean), as an offset and not a factor, and the other hybrids' were larger still. In GaN about 0.07 eV of that comes from how the measured ones are defined. Changes within a host were good to 28%, and those over 0.1 eV had the right sign in 96% of pairs. Ten phonon energies were 37% too low, largely as they leave out the ions beyond the cell.", "light": "Missed. All 16 energies were too low, by 0.45 eV on average (17%; DD-r²SCAN's missed by 12% and HISS's by 11%) and by up to 1.3 in ZnO, though changes over 0.2 eV within a host all had the right sign. Ten widths in GaN were within 11% on average, but their order was unreliable.", "cross_sections": "Missed badly. 30 of 44 got a value. The 16 that release under three times their relaxation energy were off by a median factor of 10, and by up to 10⁵. The other 14 were off by a median factor of about 6,000, and by up to 10¹⁰ or more, nearly all too low, as were all 7 at attractive centres.", "barriers": "Missed. The cross-sections' own had a value for only 11, which missed by 0.02 eV on average, or as much as their size. Of the 16 classical barriers on the curves, 8 were under 0.1 eV, and the rest were 0.12 to 2.3 eV. So a high barrier or a small cross-section here doesn't show that the real capture is slow."}, "known_error": "A random sample, of 69 levels of 25 defects, was repeated in HSE06 in a cell about twice as large, at one k-point. In gaps over 2 eV the levels moved by 0.3% of the gap on average, the relaxation energies by 1.5% of their mean and the barriers by 5% of theirs. In narrower gaps those were 1.3%, 7% and 27%, the last mostly in a few cases. Cross-sections typically moved under twofold, but at worst by over 10⁵ (in Ge). By the later, fuller set of those repeats, about one in nine distances between the minima, and one in seven Huang–Rhys factors, moved by 10% or more. Searching 26 crossings in all coordinates changed their barriers by about 20% of their mean, and lowered 5 by over 0.1 eV. In a small cell, VASP's HSE06 repeated 172 sums of the two relaxation energies to 0.3% of their mean in the wider gaps, and to 0.5% in the narrower. In one more it ended in another electronic state, and was 55% higher. A barrier that rests on an extended curve is rough. Searching 61 defects again, with three times the random moves, found a lower state at 7 of their 183 stable charges (4%).", "definitions": "Q is the mass-weighted distance along the straight line from the higher charge's minimum (x = 0) to the lower's (x = 1). A charge's relaxation energy is its energy at the other's structure above its own minimum. Its phonon energy is from the cell's curvature along Q about that minimum, and its Huang–Rhys factor counts the phonons in its relaxation. A barrier on the curves is the least classical energy at which the two states meet, with the carrier at its band's edge. Tunnelling or a crossing off the line can make a real activation energy far lower, and a repulsive centre's field adds to it. Marcus's is (released − λ)²/4λ, for the mean relaxation energy λ, where the two are within twofold. A capture is inverted if it releases more than the final charge's relaxation energy. Light's energies are vertical ones, between the level and that band's edge. They're given where they lie in the gap and both charges keep the carrier on the defect, and don't show that it glows. A width is at half height, for a Gaussian. It takes one vibration along the line for all those in the cell, and so is narrower than they would give wherever soft and stiff ones both take part. A cross-section is for direct capture by many phonons alone, into one final structure, and is the coefficient over √(3kT/m), with the density-of-states mass. It leaves out capture through excited or hydrogen-like states, other vibrations, Auger capture and light, so a real one can be far larger. The carrier is taken to be in its band, though many oxides trap holes by themselves. A host's atom between the sites, with an empty site beside it, has sometimes just swung aside by about 1 Å, with its bonds whole. A small v is a vacancy.", "notes_with_values_in_HSE06_unless_they_name_another_method": ["Some of these results are doubtful; see the notes after them."], "band_gap_eV": {"HSE06": 3.21, "DD-r²SCAN": 3.69, "HISS": 4.06, "r²SCAN": 2.36}, "level_above_valence_band_eV": {"HSE06": 1.93, "DD-r²SCAN": 2.09, "HISS": 2.28, "r²SCAN": 1.3}, "distance_between_the_minima_u½Å": {"HSE06": 2.95, "DD-r²SCAN": 2.99, "HISS": 3.74, "r²SCAN": 2.79}, "longest_move_of_an_atom_Å": {"HSE06": 0.16, "DD-r²SCAN": 0.16, "HISS": 0.28, "r²SCAN": 0.15}, "part_of_each_relaxation_energy_from_ions_beyond_the_cell_eV": 0.14, "states": [{"charge": 3, "net_spin_μB": 0, "structure_in_HSE06": "One Ga lies between the sites, with 5 N at 1.94 to 2.47 Å and 6 Ga at 2.41 to 2.59 Å. One Al lies on a 4-fold site of Ga, with 4 N at 1.88 to 1.99 Å. Those two atoms are 3.91 Å apart.", "relaxation_energy_eV": {"HSE06": 0.81, "DD-r²SCAN": 0.84, "HISS": 1.01, "r²SCAN": 0.74}, "phonon_energy_meV": {"HSE06": 26, "DD-r²SCAN": 26, "HISS": 25, "r²SCAN": 26}, "Huang_Rhys_factor": {"HSE06": 27.0, "DD-r²SCAN": 28.0, "HISS": 36.0, "r²SCAN": 25.0}}, {"charge": 2, "net_spin_μB": 1, "structure_in_HSE06": "One Ga lies between the sites, with 3 N at 1.94 to 1.96 Å and 6 Ga at 2.41 to 2.53 Å. One Al lies on a 4-fold site of Ga, with 4 N at 1.89 to 1.92 Å. Those two atoms are 3.85 Å apart.", "relaxation_is_a_rough_one_from_an_extended_curve_in": "HSE06 and r²SCAN", "relaxation_energy_eV": {"HSE06": 0.85, "DD-r²SCAN": 0.91, "HISS": 0.97, "r²SCAN": 0.75}, "phonon_energy_meV": {"HSE06": 28, "DD-r²SCAN": 28, "HISS": 23, "r²SCAN": 28}, "Huang_Rhys_factor": {"HSE06": 27.0, "DD-r²SCAN": 29.0, "HISS": 37.0, "r²SCAN": 24.0}}], "electron_capture": {"reaction": "Al_Ga–Ga_i(+3) + e⁻ → Al_Ga–Ga_i(+2)", "centre": "attractive", "energy_released_eV": {"HSE06": 1.28, "DD-r²SCAN": 1.6, "HISS": 1.78, "r²SCAN": 1.07}, "barrier_rests_on_an_extended_curve_in": "HSE06, DD-r²SCAN, HISS and r²SCAN", "barrier_on_the_curves_eV": {"HSE06": 0.06, "r²SCAN": 0.04}, "Marcus's_barrier_eV": {"HSE06": 0.06, "DD-r²SCAN": 0.15, "HISS": 0.16, "r²SCAN": 0.03}, "emitted_light_eV": {"DD-r²SCAN": 0.69, "HISS": 0.81}, "its_width_at_0_K_eV": {"DD-r²SCAN": 0.39, "HISS": 0.39}, "absorbed_light_that_frees_the_carrier_eV": {"HSE06": 2.09, "DD-r²SCAN": 2.44, "HISS": 2.79, "r²SCAN": 1.81}, "doubts_on_the_cross_section": "A value over 2.1e-13 cm² passes what s-wave scattering allows at 300 K, so it only shows that the capture is very fast.", "direct_multiphonon_cross_section_at_300_K_cm²": {"HSE06": 1.1e-12, "DD-r²SCAN": 7.8e-14, "HISS": 2.1e-14, "r²SCAN": 1.9e-12}, "its_range_among_the_hybrids_in_decades": 1.7, "in_HSE06": {"coupling_eV_per_u½Å": 0.15, "coupling_taken_at": "Al_Ga–Ga_i(+2)", "Sommerfeld_factor_at_300_K": 22.0, "coefficient_at_300_K_cm³_per_s": 2.8e-05, "cross_section_cm²": {"150 K": 1.3e-12, "450 K": 1e-12}, "its_activation_energy_near_300_K_eV": 0.0}}, "hole_capture": {"reaction": "Al_Ga–Ga_i(+2) + h⁺ → Al_Ga–Ga_i(+3)", "centre": "repulsive", "energy_released_eV": {"HSE06": 1.93, "DD-r²SCAN": 2.09, "HISS": 2.28, "r²SCAN": 1.3}, "Marcus's_barrier_eV": {"HSE06": 0.37, "DD-r²SCAN": 0.42, "HISS": 0.42, "r²SCAN": 0.1}, "emitted_light_eV": {"HSE06": 1.12, "DD-r²SCAN": 1.25, "HISS": 1.27, "r²SCAN": 0.56}, "its_width_at_0_K_eV": {"HSE06": 0.4, "DD-r²SCAN": 0.4, "HISS": 0.41, "r²SCAN": 0.38}, "absorbed_light_that_frees_the_carrier_eV": {"DD-r²SCAN": 3.0, "HISS": 3.25}, "doubts_on_the_cross_section": "The coupling along the line is very weak, as it is where symmetry forbids it, so other vibrations, or a band just past the edge, may carry the capture. A point charge overstates the repulsion of so heavy or weakly screened a carrier.", "direct_multiphonon_cross_section_at_300_K_cm²": {"HSE06": "under 1e-24", "DD-r²SCAN": "under 1e-24", "HISS": "under 1e-24", "r²SCAN": 7e-23}, "in_HSE06": {"coupling_eV_per_u½Å": 0.004, "coupling_taken_at": "Al_Ga–Ga_i(+2)", "Sommerfeld_factor_at_300_K": 7.2e-05}}, "agreement_between_methods": {"the_level_lies": {"in the gap's upper half": "HSE06, DD-r²SCAN, HISS and r²SCAN"}, "the_lower_barrier_on_the_curves_is": {"the electron's": "HSE06, DD-r²SCAN, HISS and r²SCAN"}, "the_electron's_capture_is": {"inverted": "HSE06, DD-r²SCAN, HISS and r²SCAN"}, "the_hole's_capture_is": {"inverted": "HSE06, DD-r²SCAN, HISS and r²SCAN"}, "range_of_λ_among_the_hybrids_as_percent_of_its_mean": 18}, "atoms_in_HSE06": {"orbital_that_takes_the_carrier": "By Löwdin's projections at x = 0.5 and one k-point, which can make like atoms differ, it has 34% on Ga1 (mostly s), 7% on N7 (mostly p), 7% on N8 (mostly p), 6% on N9 (mostly p), 6% on N4 (mostly p) and 5% on N5 (mostly p), and 8% on the half of the atoms that is furthest from the defect.", "bonds_and_near_distances_that_change_most_Å_from_+3_to_+2": ["Ga2–N4 2.181 → 2.347", "Ga5–N5 2.082 → 2.009", "N6–Ga6 2.082 → 2.010", "Ga4–N5 2.130 → 2.200", "Ga7–N7 2.033 → 1.965", "Ga3–N6 2.129 → 2.197"], "columns": "atom | place at x = 0, in Å from the defect's middle | move to x = 1, in Å | moments at x = 0 and 1, in μB | Bader charges likewise", "nearest_atoms": ["Ga1 | -1.57 -0.91 -0.73 | 0.02 0.01 0.16 | 0.00 0.29 | 1.61 1.12", "Al1 | 1.57 0.91 0.73 | 0.00 0.00 0.03 | 0.00 0.01 | 2.48 2.48", "N1 | 1.55 2.68 0.11 | 0.01 0.00 0.01 | 0.00 0.00 | -1.88 -1.88", "N2 | 3.10 0.00 0.11 | 0.00 0.00 0.01 | 0.00 0.00 | -1.88 -1.88", "N3 | 1.54 0.89 2.62 | 0.02 0.01 0.03 | 0.00 0.01 | -1.87 -1.87", "N4 | -0.05 -0.03 0.09 | 0.03 0.02 0.13 | 0.00 0.08 | -1.85 -1.84", "N5 | -1.61 -2.68 0.06 | 0.00 -0.04 0.08 | 0.00 0.06 | -1.70 -1.69", "N6 | -3.12 -0.05 0.07 | -0.03 0.02 0.08 | 0.00 0.06 | -1.70 -1.69", "Ga2 | 0.15 0.09 -2.08 | -0.12 -0.07 -0.04 | 0.00 0.04 | 1.63 1.60", "Ga3 | -3.37 0.07 -2.05 | 0.10 -0.04 0.00 | 0.00 0.03 | 1.64 1.63", "Ga4 | -1.63 -2.96 -2.05 | 0.01 0.11 -0.01 | 0.00 0.03 | 1.65 1.63", "N7 | -1.61 0.86 -2.45 | -0.01 0.10 -0.11 | 0.00 0.08 | -1.67 -1.65", "N8 | -0.06 -1.83 -2.45 | 0.08 -0.06 -0.11 | 0.00 0.08 | -1.67 -1.65", "N9 | -3.19 -1.84 -2.47 | -0.06 -0.03 -0.08 | 0.00 0.06 | -1.67 -1.66", "Ga5 | -1.62 -4.65 0.74 | 0.00 0.01 0.01 | 0.00 0.01 | 1.70 1.70", "Ga6 | -4.83 0.93 0.74 | 0.01 -0.01 0.01 | 0.00 0.01 | 1.70 1.70", "Ga7 | -1.61 0.91 -4.49 | -0.01 0.02 -0.05 | 0.00 0.01 | 1.69 1.69"]}, "curves_in_HSE06": {"columns": "x | Q in u½Å | the cell's energy in eV above its own minimum, of Al_Ga–Ga_i(+3) | of Al_Ga–Ga_i(+2). Brackets mark a point that the curve leaves out, as one charge's electrons are changing their state there or before it, and a dash one that wasn't obtained.", "points": ["-1.78 | -5.24 | 2.633 | –", "-1.34 | -3.97 | 1.424 | –", "-0.91 | -2.67 | 0.616 | (1.623)", "-0.45 | -1.33 | 0.148 | (1.104)", "0.00 | 0.00 | 0.000 | (0.675)", "0.25 | 0.74 | 0.043 | 0.410", "0.50 | 1.48 | 0.171 | 0.190", "0.75 | 2.21 | 0.380 | 0.049", "1.00 | 2.95 | 0.670 | 0.000", "1.43 | 4.21 | 1.350 | 0.147", "1.86 | 5.49 | 2.279 | 0.604", "2.30 | 6.80 | 3.484 | 1.401", "2.77 | 8.18 | 5.028 | 2.600"]}, "host_crystal": {"primitive_cell_Å": ["3.1839 0.0000 0.0000", "-1.5920 2.7574 0.0000", "0.0000 0.0000 5.1846"], "supercell_matrix": [[3, -1, 1], [-2, -3, 2], [1, -2, -2]], "nearest_image_Å": 12.6, "means_over_directions_in_r²SCAN": {"optical_permittivity": 5.43, "static_permittivity": 9.95, "mean_longitudinal_optical_phonon_meV": 91}, "masses_of_one_band_and_valley_in_HSE06": {"electron": {"density_of_states": 0.2, "harmonic_mean": 0.2}, "hole": {"density_of_states": 1.4, "harmonic_mean": 0.51}}}, "notes_on_the_results": {"notes_with_values_in_HSE06_unless_they_name_another_method": ["This Al_Ga–Ga_i(+3) lies 0.56 eV above the lowest that was found at that charge, and so is metastable. The level between the two charges' lowest states is at 2.50 eV from the valence band's edge.", "Al_Ga–Ga_i(+2) is never the lowest charge if another defect of the same atoms counts at +3 (a negative U), by at least 0.24 eV: +3 and +1 are equal at 2.26 eV from the valence band's edge."]}, "run_times": ["HSE06 relaxation and search for lower electronic states in our DFT code, 4 runs (157 atoms): 22 to 32 s each on one H100.", "HSE06 in our DFT code: both charges' relaxations, the points of both curves, and the searches for lower electronic states (157 atoms): 159 s on one H100.", "HSE06 relaxation of the perfect supercell, and band edges in the primitive cell, in our DFT code (156 atoms): 19 s on one H200.", "HSE06 electron–phonon couplings with the band edges in our DFT code (157 atoms): 115 s on one H100.", "DD-r²SCAN in our DFT code: both charges' relaxations, the points of both curves, and the searches for lower electronic states (157 atoms): 211 s on one H100.", "DD-r²SCAN relaxation of the perfect supercell, and band edges in the primitive cell, in our DFT code (156 atoms): 17 s on one H200.", "HISS in our DFT code: both charges' relaxations, the points of both curves, and the searches for lower electronic states (157 atoms): 215 s on one H100.", "HISS relaxation of the perfect supercell, and band edges in the primitive cell, in our DFT code (156 atoms): 28 s on one H200.", "r²SCAN in our DFT code: both charges' relaxations, the points of both curves, and the searches for lower electronic states (157 atoms): 711 s on 32 vCPUs (Intel Xeon 6975P-C).", "r²SCAN relaxation of the perfect supercell, and band edges in the primitive cell, in our DFT code (156 atoms): 12 s on one H200."]}